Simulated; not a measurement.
{"formula": "CsRbBeF4", "space_group": "P2_1/m", "property": "electric field gradients and quadrupole couplings", "method": {"name": "r²SCAN", "program": "dft", "known_error": "In our tests on 74 crystals, 83 quadrupole couplings of various elements lay typically 10% from the measured ones, and within 25% four times in five, though small ones can be far off."}, "notes": ["The gradients are for atoms at rest. Vzz is the tensor's principal value of largest size. A coupling is the size of eQVzz/h, for the isotope's tabulated quadrupole moment Q (Stone, IAEA, INDC(NDS)-0833, 2021). A site's number counts its element's sites in the structure's order.", "The remaining notes are on the crystal's structure and ground state.", "The gap of a halide in r²SCAN is typically 25 to 35% too narrow, by our tests."], "caution": "The crystal's structure or ground state is in some doubt; see the notes after the results.", "structure": {"cell": {"a": 5.692, "b": 5.806, "c": 8.013, "beta": 95.27}, "sites": [["Cs", "2e", 0.2627, 0.25, 0.1237], ["Rb", "2e", 0.7901, 0.25, 0.5162], ["Be", "2e", 0.2902, 0.25, 0.7134], ["F", "2e", 0.299, 0.25, 0.5171], ["F", "2e", 0.5428, 0.25, 0.8017], ["F", "4f", 0.1534, 0.033, 0.7616]], "relaxed_in": "r²SCAN", "starting_structure": "a calculated one from the Alexandria database"}, "values": {"sites": {"Cs": {"Vzz_1e21_V_per_m2": 5.21, "asymmetry": 0.51, "isotope": "133Cs", "quadrupole_coupling_size_MHz": 0.432, "highest_NQR_line_MHz": 0.09}, "Rb": {"Vzz_1e21_V_per_m2": -3.47, "asymmetry": 0.12, "Vzz_axis": "towards a neighbouring F", "isotope": "87Rb", "quadrupole_coupling_size_MHz": 11.2, "highest_NQR_line_MHz": 5.61}, "Be": {"Vzz_1e21_V_per_m2": 0.107, "asymmetry": 0.26, "isotope": "9Be", "quadrupole_coupling_size_MHz": 0.136, "highest_NQR_line_MHz": 0.069}, "F1": {"Vzz_1e21_V_per_m2": 5.01, "asymmetry": 0.07}, "F2": {"Vzz_1e21_V_per_m2": 4.91, "asymmetry": 0.01}, "F3": {"Vzz_1e21_V_per_m2": 4.9, "asymmetry": 0.13}}}, "ground_state": {"method": "r²SCAN", "program": "dft", "energy_above_hull_meV_per_atom": 20, "magnetic_order": "none"}, "notes_on_the_results": {"notes": ["The remaining notes are on the crystal's structure and ground state.", "The crystal's relaxation moved far from the starting structure."]}, "run_times": {"this_property": ["r²SCAN single point with electric field gradients (14 atoms, 160 k-points): 11 s on 16 vCPUs (Intel Xeon)."]}}